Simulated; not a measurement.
{"formula": "RhICl2", "space_group": "C2/m", "property": "spin–orbit splittings at the band edges", "method": {"name": "r²SCAN with spin–orbit coupling", "program": "dft", "known_error": "In our tests on 11 semiconductors with no atom heavier than tellurium, r²SCAN's split-off energies were typically 5% under the measured ones (in Carrier and Wei, arXiv:cond-mat/0403409), while its gaps are usually too narrow, and its spin splittings have had only one test against measurement (Sakano et al., arXiv:1205.3005)."}, "notes": ["The bands, and so the gap, were made self-consistent with spin–orbit coupling, with no atom moved.", "The crystal has an inversion, which with time reversal keeps every level twofold, so no band's spins are split.", "Coordinates of k are in the reciprocal axes of the conventional cell.", "The remaining notes are on the crystal's structure and ground state.", "In our tests on compounds of Rh, Ir, Pd, Pt or Au with oxygen or a halogen, the gap in r²SCAN+rVV10 was typically 30 to 50% narrower than HSE06's, which may itself be too wide."], "structure": {"cell": {"a": 6.068, "b": 11.241, "c": 6.125, "beta": 103.82}, "sites": [["Rh", "4g", 0, 0.1715, 0], ["I", "4i", 0.2225, 0, 0.2477], ["Cl", "8j", 0.2355, 0.3194, 0.2241]], "relaxed_in": "r²SCAN+rVV10", "starting_structure": "a calculated one from the Open Quantum Materials Database"}, "values": {"r²SCAN_gap_without_the_coupling_eV": 1.16, "r²SCAN_gap_with_the_coupling_eV": 1.14, "valence_top_at": "zone-boundary point k = (0, 1, 0)", "conduction_bottom_at": "near k = (0.26, 0.99, 0.26)", "valence_spin_splitting_meV": 0, "valence_spin_splitting_coefficient_α_eV_Å": 0, "conduction_spin_splitting_meV": 0, "conduction_spin_splitting_coefficient_α_eV_Å": 0}, "ground_state": {"method": "r²SCAN+rVV10", "program": "dft", "energy_above_hull_meV_per_atom": 3, "magnetic_order": "none"}, "notes_on_the_results": {"notes": ["Without the coupling, neither edge is a threefold level that lies clear of the other bands, so no split-off energy is given."]}, "run_times": {"this_property": ["r²SCAN single point, 2 runs (8 atoms): 8 s (45 k-points) and 17 s (192 k-points) on 4 vCPUs (Intel Xeon).", "r²SCAN single point with band energies, 3 runs (8 atoms, 45 k-points): from 17 s (bands at 15 k-points) to 33 s (bands at 95 k-points) on 4 vCPUs (Intel Xeon), summing to 76 s.", "r²SCAN+SOC single point with band energies (8 atoms, 45 k-points, with a search for the band edges over many further k-points): 8 s on 16 vCPUs (AMD EPYC).", "Together these used 8.9 vCPU-minutes."]}}